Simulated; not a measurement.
{"formula": "MgTiF5", "space_group": "C2/c", "property": "refractive index and optical absorption", "method": {"name": "r²SCAN+U by independent particles, moved to HSE06's gap, without excitons, local fields, phonons or spin–orbit coupling", "program": "dft", "known_error": "We have no test on magnets, and in our tests on 54 other crystals with direct gaps over 1.2 eV, it missed the refractive index measured below the gap by 3% on average."}, "notes": ["In a magnet one shift for all transitions is crude, and those within an ion's own shell, which colour many such crystals, are missing.", "The onsets share the error of HSE06's gap. In our tests on 44 magnetic insulators of 3d metals, HSE06 missed the measured gap, mostly an edge of absorption, by 0.7 eV on average, and was usually too wide.", "Coordinates of k are in the reciprocal axes of the conventional cell.", "The remaining notes are on the crystal's structure and ground state.", "In our tests on five chlorides and bromides, the gap in r²SCAN with a U was up to 1.5 eV too narrow. We have tested no fluoride, whose gap may be several eV too narrow.", "r²SCAN+U can choose the wrong magnetic order, or give one to a crystal that really has none.", "A U can give moments to a compound with one d electron that really has none, as it does the metal SrVO₃, and VO₂, whose ions really pair."], "caution": "Some of these results are doubtful; see the notes after them.", "structure": {"cell": {"a": 8.509, "b": 6.25, "c": 7.399, "beta": 115.95}, "sites": [["Mg", "4e", 0, 0.4729, 0.25], ["Ti", "4a", 0, 0, 0], ["F", "4e", 0, 0.1369, 0.25], ["F", "8f", 0.0202, 0.3094, 0.9509], ["F", "8f", 0.2466, 0.0364, 0.6354]], "relaxed_in": "r²SCAN+U (U = 1.4 eV on Ti)", "starting_structure": "a calculated one from the Alexandria database"}, "values": {"refractive_index_at_long_wavelengths": 1.47, "electronic_permittivity": 2.15, "refractive_index_at_589_nm": 1.48, "refractive_index_at_589_nm_by_polarisation": {"at 3° from c": 1.45, "along b": 1.48, "nearly perpendicular to the bc plane": 1.5}, "birefringence_at_long_wavelengths": 0.048, "birefringence_at_589_nm": 0.05, "abbe_number": 67, "onset_of_direct_absorption_at_1_per_μm_eV": 5.24, "onset_above_band_gap_eV": 1.68, "onset_of_direct_absorption_at_10_per_μm_eV": 7.9, "direct_absorption_at_589_nm_per_μm": 0, "efficiency_of_an_ideal_solar_cell_0.5_μm_thick_by_direct_absorption_percent": 0.0}, "ground_state": {"method": "r²SCAN+U", "program": "dft", "energy_above_hull_meV_per_atom": 41, "magnetic_order": "antiferromagnetic", "kind_of_order_is_decided_in_this_method": false}, "notes_on_the_results": {"notes": ["Every transition is moved up by 1.28 eV, which makes the least direct gap 3.61 eV, as in HSE06. The band gap in HSE06 is 3.56 eV, and without phonons nothing is absorbed between the two.", "The transition across r²SCAN+U's least direct gap, at the zone-boundary point k = (0.5, 0.5, 0), is forbidden or nearly so: its Kane energy 2|p|²/m is under 0.01 eV. No transition at that point up to 3.0 eV higher has a mean Kane energy of 1 eV.", "Direct absorption that is under 1 per μm, but can still matter in a thick piece, begins at the least direct gap of 3.61 eV.", "Some polarisation reaches 1 per μm at 5.20 eV, but from 6.54 to 7.57 eV none does, and only at 7.69 eV do they all. The first polarisation lies at 4° from c and the last at 8° from c, 12° apart. In between, the strongest absorption falls back to 0.00 per μm, at 5.74 eV.", "Up to 11 eV, the mean ε₂, smoothed by 0.1 eV, has peaks of 0.11 at 5.4 eV, 0.15 at 6.1 eV and 1.4 at 8.5 eV.", "A weaker band lies below the main absorption, and the onset at 1 per μm may be either's.", "The remaining notes are on the crystal's structure and ground state.", "The magnetic order is undecided, since the lowest states are too close to rank with confidence.", "The gap depends on the order: in r²SCAN+U and on the same k-points, another state, with a net moment of 1.0 μB per formula unit, has a gap that is 0.20 eV narrower."]}, "run_times": {"this_property": ["HSE06 single point with band energies (14 atoms, 45 k-points, bands at 7 k-points, spin-polarised): 42 s on 16 vCPUs (AMD EPYC).", "r²SCAN+U single point with independent-particle optics (14 atoms, 245 k-points, 107 bands, k·p interpolation between the k-points, spin-polarised): 52 s on 16 vCPUs (AMD EPYC).", "r²SCAN+U single point with independent-particle optics (14 atoms, 245 k-points, 1 k-point for the optics, 30 empty bands, spin-polarised): 52 s on 16 vCPUs (AMD EPYC).", "Together these used 39 vCPU-minutes."]}}